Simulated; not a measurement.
{"formula": "Cs2Pd(CO3)2", "space_group": "C2/m", "property": "orbital make-up of the electronic states", "method": {"name": "r²SCAN, with Löwdin's projections of the states", "program": "our DFT code", "known_error": "In our tests on 61 crystals, our DFT code and VASP agreed within 0.05 eV on a centre and 1 point on a share nine times in ten, but another choice of orbitals often changes a share by 10 to 60% of itself, and typically moves a centre by 0.1 eV, or by 0.3 for an early metal's d and 0.7 for a metal's p."}, "notes": ["Our DFT code projects the states on free atoms' orbitals, made orthogonal by Löwdin's method, and our own script averages over energy, so counts and shares are approximate.", "A shell's centre is the mean energy of the middle 80% of its filled states, over all its element's atoms, and its marks are the means around their 10% and 90% points. Its count includes its share of the bonds, so a formally empty shell has one too.", "What a shell has below the lowest energy that is counted, as in the 2s bands of N, O and F, is left out, so its count can be short.", "Energies are from the valence-band top, and states are counted down to −12 eV, or −17 for Cs 5p. A shell may have gaps between its marks, so its centre is a mean and needn't be a level. Weight in a distant band can pull a mark far out, and the centre too.", "The shares of the highest filled and the lowest empty state are means over any states that are degenerate with them. Those within 0.3 eV can differ, since a flatter band nearby can outweigh that state.", "The rest of the states lies in shells that aren't named, such as most elements' outer s, or in no orbital, as between the atoms. Most metals' empty p shells aren't projected on, so their neighbours' counts and shares take in part of that weight.", "The empty d shell of Cs isn't projected on, so the other atoms' shares take in part of that weight.", "These states are calculated without spin–orbit coupling, which would split Cs 5p.", "The remaining notes are on the crystal's structure and ground state.", "In our tests on compounds of Rh, Ir, Pd, Pt or Au with oxygen or a halogen, the gap in r²SCAN was typically 30 to 50% narrower than HSE06's, which may itself be too wide."], "values": {"filled_shells": {"Cs 5p": {"electrons_per_atom": 6.0, "centre_eV": -7.15, "lower_mark_eV": -7.8, "upper_mark_eV": -6.1}, "Pd 4d": {"electrons_per_atom": 8.6, "centre_eV": -1.71, "lower_mark_eV": -5.2, "upper_mark_eV": -0.4}, "C 2p": {"electrons_per_atom": 1.4, "centre_eV": -6.74, "lower_mark_eV": -7.9, "upper_mark_eV": -5.0}, "O 2p": {"electrons_per_atom": 4.8, "centre_eV": -3.98, "lower_mark_eV": -8.1, "upper_mark_eV": -1.0}}, "shares_within_0.3_eV_of_the_valence_band_top_percent": {"O 2p": 52, "Pd 4d": 44, "the rest": 4}, "shares_within_0.3_eV_of_the_conduction_band_bottom_percent": {"Pd 4d": 57, "O 2p": 27, "C 2p": 6, "the rest": 10}, "shares_of_the_highest_filled_state_percent": {"O 2p": 53, "Pd 4d": 44, "the rest": 3}, "shares_of_the_lowest_empty_state_percent": {"Pd 4d": 58, "O 2p": 24, "C 2p": 7, "the rest": 11}}, "structure": {"cell": {"a": 12.608, "b": 5.059, "c": 6.829, "beta": 116.42}, "sites": [["Cs", "4i", 0.1884, 0, 0.6966], ["Pd", "2a", 0, 0, 0], ["C", "4i", 0.5015, 0, 0.7963], ["O", "4i", 0.3904, 0, 0.151], ["O", "8j", 0.0611, 0.282, 0.2371]], "relaxed_in": "r²SCAN", "starting_structure": "a calculated one from the Alexandria database"}, "ground_state": {"method": "r²SCAN", "program": "our DFT code", "energy_above_hull_meV_per_atom": 4, "magnetic_order": "none"}, "notes_on_the_results": {"notes": ["The highest energy at which Cs 5p holds most of the states is −6.75 eV, with no empty range between that and the next filled states."]}, "run_times": {"this_property": ["Our DFT code, r²SCAN single point with density of states (11 atoms, 144 k-points, 1,296-point k-mesh for the density of states): 12 s on 16 vCPUs (AMD EPYC)."]}}